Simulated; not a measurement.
{"formula": "CoBr2·6H2O", "space_group": "C2/m", "property": "band gap and magnetic moments under pressure", "method": {"name": "r²SCAN+U+rVV10 (U = 2.3 eV on Co), from cells of slightly less and more volume with the shape and atoms relaxed, at 0 K", "program": "dft", "known_error": "In our tests of r²SCAN on nine mostly stiff crystals without moments, the gap's dE/d ln V was on average 1.0 eV from the measured one and its dE/dP 7 meV per GPa, though a soft crystal's error per GPa can be many times that, and those tests say nothing of a magnet's slopes."}, "notes": ["Its molecules, chains or layers are only weakly bound to one another, so the modulus, and any slope per GPa, is rough.", "The remaining notes are on the crystal's structure and ground state.", "In our tests on oxides, the gap in r²SCAN with a U missed measured ones by 0.5 eV on average, and was about as often too wide as too narrow.", "r²SCAN+U+rVV10 can choose the wrong magnetic order, or give one to a crystal that really has none."], "caution": "Some of these results are doubtful; see the notes after them.", "structure": {"cell": {"a": 10.941, "b": 7.08, "c": 6.723, "beta": 125.88}, "sites": [["Co", "2a", 0, 0, 0], ["O", "4i", 0.2941, 0, 0.7073], ["O", "8j", 0.0411, 0.201, 0.2567], ["H", "4i", 0.1941, 0, 0.5524], ["H", "4i", 0.279, 0, 0.8373], ["H", "8j", 0.0456, 0.2599, 0.7616], ["H", "8j", 0.1072, 0.3068, 0.2787], ["Br", "4i", 0.2862, 0, 0.1846]], "relaxed_in": "r²SCAN+U+rVV10 (U = 2.3 eV on Co)", "starting_structure": "a calculated one from the Materials Project"}, "values": {"gap_slope_with_pressure_meV_per_GPa": 13.8, "gap_slope_with_log_volume_eV": -0.29, "least_direct_gap_slope_with_log_volume_eV": -0.29, "log_moment_slope_with_log_volume": 0.0, "hydrostatic_bulk_modulus_GPa": 20.8}, "ground_state": {"method": "r²SCAN+U+rVV10", "program": "dft", "energy_above_hull_meV_per_atom": 0, "band_gap_eV": 3.62, "magnetic_order": "antiferromagnetic"}, "notes_on_the_results": {"notes": ["With 2% less and more volume (steps of 0.02 in ln V), and the shape and atoms relaxed, in the same magnetic order, the pressure changes by +0.45 and −0.38 GPa, which is a bulk modulus of 20.8 GPa. Each 1% of volume changes a by 0.21%, b by 0.29% and c by 0.50%, and the angles too.", "The r²SCAN+U+rVV10 gap changes by +5 meV when squeezed and by −7 meV when stretched, so dE/d ln V is −0.29 eV and dE/dP is 13.8 meV per GPa.", "The gap stays direct, so the least direct gap has nearly the same slope.", "The integral of the spin density's size, which is 0.15 μB per atom, changes by 0.00% when squeezed and by 0.00% when stretched, so d ln m/d ln V is 0.00.", "Its elastic constants didn't settle whether the structure is mechanically stable, and these results are for it with its symmetry kept.", "A slope of under 1 eV in the volume is within the method's error, so even its sign is unsure."]}, "run_times": {"this_property": ["r²SCAN+U+rVV10 relaxation in a fixed cell, 9 runs (42 atoms, 96 k-points, spin-polarised): from 15 s (1 step) to 56 s (6 steps) on 16 vCPUs, summing to 5.6 min.", "r²SCAN+U+rVV10 single point with band energies, 3 runs (42 atoms, 96 k-points, bands at 34 k-points, spin-polarised): 19 to 43 s each on 16 vCPUs (Intel Xeon), summing to 82 s.", "Together these used 1.9 vCPU-hours."]}}